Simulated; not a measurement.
{"formula": "Al2Si2O7", "space_group": "C2/c", "property": "point defect", "of": {"defect": "O vacancy", "site": ["O", "8f", 0.2144, 0.4209, 0.106]}, "method": {"name": "DD-RSH-CAM supercell at one k-point, with the atoms held where r²SCAN left them after a search in PBEsol, and corrected for its size", "program": "VASP 6.6.1, with our DFT code for the band gap and the permittivities, and pydefect 0.10.1 for the correction", "known_error": "Seven anion vacancies' levels were 0.2 eV from measured ones on average."}, "notes": ["Only the nearest neighbours are listed, so longer bonds may be left out.", "In our tests on nine oxides of Zn, Cd or main-group metals, DD-RSH-CAM's gap was always wider than the measured one, by 0.7 eV on average. So this gap may be too wide, and levels may lie nearer one edge or both than is given.", "The remaining notes are on the crystal's structure and ground state.", "The gap in r²SCAN is typically 20 to 30% too narrow, by our tests."], "caution": "Some of these results are doubtful; see the notes after them.", "values": {"host_band_gap_eV": 9.69, "stable_charges": [2, 0], "further_charges_may_be_stable": true, "transition_levels": [{"charges": "+2/0", "above_valence_band_eV": 5.45, "below_conduction_band_eV": 4.25}]}, "structure": {"cell": {"a": 6.91, "b": 7.656, "c": 9.4, "beta": 111.5}, "sites": [["Al", "8f", 0.1753, 0.0743, 0.4782], ["Si", "8f", 0.2386, 0.2533, 0.7953], ["O", "4e", 0, 0.6817, 0.25], ["O", "8f", 0.1078, 0.0901, 0.1055], ["O", "8f", 0.2144, 0.4209, 0.106], ["O", "8f", 0.2192, 0.2685, 0.366]], "relaxed_in": "r²SCAN", "starting_structure": "a calculated one from the Materials Project"}, "ground_state": {"method": "r²SCAN", "program": "our DFT code", "energy_above_hull_meV_per_atom": 8, "magnetic_order": "none"}, "notes_on_the_results": {"notes": ["Charges from +2 to 0 were calculated, in a supercell of 88 atoms whose images lie 9.5 Å apart. There, at one mean-value k-point, away from Γ, VASP relaxed ten defect structures with PBEsol, and then, with r²SCAN, the best at each charge that the defect held. A relaxation stops, often at its first step in the second functional, once it is predicted to gain under 4 meV more in the first or 8 meV in the second, and that gain is counted. One that runs out of steps may have up to 50 meV left. The size correction (after Kumagai and Oba) uses a static permittivity of 5.7 to 7.1 by axis. Of three sites it is on the one that is lowest at a charge of +2, by 0.78 and 1.30 eV in PBEsol. Its other charges were started only there, and on another site its levels may differ. Of the four sites that O has, only three were calculated.", "VASP then ran DD-RSH-CAM on three of the defect's structures and on the perfect cell, with the atoms held. Those are the states that were stable in r²SCAN or might become so, and the hybrid hasn't tested any other charge. The valence-band top is the perfect cell's highest level, moved by r²SCAN's step from its k-point to the true top, and the gap of 9.7 eV is DD-RSH-CAM's by our DFT code. DD-RSH-CAM's share of exact exchange falls from 100% at short range to 37% at long range, which is the inverse of the crystal's electronic permittivity, and is half way between at 0.3 Å.", "As the Fermi level rises through the gap, the defect's charge goes from +2 to 0. (+2/0) lies 5.45 eV above the valence-band top and 4.25 eV below the conduction-band bottom. It takes more than one electron at once (negative U), and there the charge +1 lies 0.59 eV higher. No negative state was found to be stable in the gap.", "Counting from the valence-band top, the study from r²SCAN's energies, in HSE06's gap of 7.2 eV, has (+2/0) at 3.48 eV. That puts (+2/0) 3.70 eV below HSE06's conduction-band bottom.", "At a charge of +2, one Si atom nearby moves 1.0 Å away from the site, and then has 4 O at 1.57 to 1.72 Å. At a charge of 0, its nearest Si (at first 1.59 Å away) moves about 0.25 Å inwards, and its nearest Al (at first 1.74 Å away) moves about 0.15 Å inwards.", "At a charge of 0, DD-RSH-CAM leaves a force of 1.1 eV/Å, net of any in the perfect cell, on an atom, so that state might gain up to some tenths of an eV by relaxing.", "No run was made at a negative charge, since the search stops where PBEsol shows no level of the defect's own for more electrons, so such a state isn't ruled out."]}, "run_times": {"this_property": ["Our DFT code, r²SCAN DFPT permittivity and Born charges with their ground state (22 atoms, 45 k-points, further k-points of its own for the field's response): 3 s on one H100 GPU.", "Our DFT code, RPA@r²SCAN dielectric matrix at one q-point with its ground state (22 atoms, 3 k-points, 965 empty bands, 150 eV screening cutoff): 20 s on 16 vCPUs (AMD EPYC).", "Our DFT code, DD-RSH-CAM single point (22 atoms, 30 k-points): 30 s on 16 vCPUs (AMD EPYC).", "Our DFT code, r²SCAN single point (22 atoms, 45 k-points): 8 s on 4 vCPUs (AMD EPYC).", "Our DFT code, HSE06 single point (22 atoms, 30 k-points): 32 s on 16 vCPUs (AMD EPYC).", "Our DFT code, r²SCAN single point with band energies (22 atoms, 108 k-points, bands at 4 k-points): 6 s on 16 vCPUs (AMD EPYC).", "Our DFT code, r²SCAN DFPT Γ-point phonons, permittivity and Born charges with their ground state (22 atoms, 45 k-points, further k-points of its own for the field's response): 4 s on one H100 GPU.", "pydefect, finite-size charge corrections, 10 runs: 2 to 3 s each on 4 vCPUs (AMD EPYC), summing to 26 s.", "Its runs, timed or not, include those on the perfect crystal, and the semilocal search for the defect's structures."]}}